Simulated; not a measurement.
{"material": "amorphous La₀.₇Ta₀.₃O₁.₅₄N₀.₁₇ on GaN", "family": "amorphous insulators on GaN and silicon carbide", "design": {"channel": "GaN", "host": "La", "guest": "Ta", "share": 0.3, "nitrogen": 0.1}, "what": "one cell of amorphous La₀.₇Ta₀.₃O₁.₅₄N₀.₁₇", "formula": "La24Ta10N6O52", "method": "Quenched from the melt with the learned potential PET-MAD, which also gave the vibrations, and relaxed with its cell in r²SCAN (our DFT code). The gap with vibrations is from one snapshot, so its difference from the gap at rest is noisy. A gap is at Γ. It passes over one filled level for every 20 anions, and up to as many empty ones that are spread over fewer than ten atoms. The optical permittivity is from r²SCAN in VASP.", "check_against_measurements": {"summary": "Barriers for holes were compared with 18 photoemission values from three groups, mostly of simple oxides on GaN. A change of insulator within one group's values was 0.63 eV off, against 1.03 eV for predicting no change, but among the metal oxides alone it was hardly better than predicting no change. Barriers for electrons failed the same check (1.6 eV off, no better than no change), and oxynitrides, the interface's own dipole and the other properties are unchecked.", "properties": {"barrier for holes": {"bar": "missed, with an error in a change of 0.63 eV, where 0.5 was allowed and predicting no change gives 1.03", "least_change_taken_as_resolved": "0.65 eV"}}, "failed": {"barrier for electrons": "an error in a change of 1.63 eV, against a bar of 0.50 and 1.60 for predicting no change"}}, "known_limit": "Against 12 measured cases on GaN and SiC, ten of this method's conduction edges were within about 0.8 eV, as often high as low. MgO's was about 3 eV too low, and that of an oxide of Al and Ti 1.5 eV too high. So a change in the barrier for electrons between insulators was no better than predicting none.", "caveats": ["By our own rule, a cell is partly crystallised if its cations' strongest Bragg peak is over half a perfect crystal's. Glassy ones have 0.15 to 0.4 of it, and some lie between.", "The hybrid's gaps of these glasses can miss those of real films by about 2 eV either way. Silica's is 9.9 eV against a measured 8.9 (Afanas'ev and Stesmans, 2000), and MgO's barriers on GaN are 2.3 eV for holes and 0.1 for electrons, against a measured 1.2 and 2.8 (Supardan and colleagues, 2019)."], "quench_ps": 14.1, "partly_crystallised": false, "density_g_cm3": 6.625, "optical_permittivity_zz": 4.183, "gap_ev": {"r2scan": 3.8, "hse06": 4.772, "dielectric_dependent_pbe0": 5.432, "dielectric_dependent_pbe0_with_vibrations": 5.311}, "cations": {"La": {"anions_around": 6.792, "median_bond_angstrom": 2.49}, "Ta": {"anions_around": 4.9, "median_bond_angstrom": 1.94}}, "largest_force_left_ev_angstrom": 0.034, "structure_from_learned_potential": {"lattice_angstrom": [[11.507, 0.0, 0.0], [0.0, 11.507, 0.0], [0.0, 0.0, 11.507]], "sites_fractional": [["O", 0.7918, 0.7689, 0.7056], ["O", 0.6469, 0.9411, 0.6121], ["O", 0.4978, 0.597, 0.0043], ["La", 0.8435, 0.3931, 0.1458], ["O", 0.6996, 0.248, 0.2224], ["La", 0.6195, 0.2454, 0.6317], ["La", 0.6474, 0.1711, 0.0139], ["La", 0.0793, 0.1952, 0.2487], ["N", 0.1977, 0.1454, 0.0598], ["O", 0.0539, 0.9693, 0.8903], ["O", 0.1097, 0.6803, 0.9574], ["N", 0.4405, 0.8049, 0.6427], ["O", 0.1652, 0.8673, 0.6498], ["La", 0.2996, 0.5929, 0.9448], ["La", 0.7803, 0.0051, 0.7669], ["O", 0.4395, 0.1986, 0.9629], ["O", 0.8891, 0.7798, 0.972], ["O", 0.1291, 0.4407, 0.8237], ["N", 0.9493, 0.594, 0.1859], ["La", 0.1173, 0.9205, 0.4345], ["La", 0.8372, 0.9068, 0.1277], ["O", 0.7275, 0.3421, 0.9805], ["O", 0.8454, 0.0764, 0.9582], ["O", 0.7253, 0.7423, 0.1728], ["O", 0.0799, 0.1314, 0.4443], ["O", 0.3175, 0.818, 0.871], ["O", 0.9428, 0.9439, 0.6291], ["Ta", 0.2915, 0.7849, 0.7146], ["O", 0.7352, 0.37, 0.4949], ["O", 0.206, 0.471, 0.5475], ["La", 0.4133, 0.53, 0.6192], ["O", 0.0486, 0.2012, 0.8503], ["O", 0.1884, 0.8716, 0.2418], ["O", 0.2064, 0.3494, 0.3181], ["O", 0.0147, 0.0161, 0.1287], ["La", 0.8943, 0.3439, 0.8291], ["Ta", 0.3574, 0.1502, 0.098], ["O", 0.452, 0.1137, 0.6205], ["O", 0.3208, 0.7302, 0.1102], ["O", 0.3945, 0.9938, 0.1032], ["Ta", 0.3219, 0.408, 0.2106], ["Ta", 0.009, 0.1076, 0.9859], ["N", 0.2518, 0.6265, 0.7221], ["O", 0.1642, 0.7132, 0.4064], ["Ta", 0.963, 0.6411, 0.0202], ["La", 0.9845, 0.7929, 0.7702], ["Ta", 0.2652, 0.7283, 0.2724], ["O", 0.4095, 0.7582, 0.3373], ["O", 0.2725, 0.0687, 0.8222], ["Ta", 0.1112, 0.5062, 0.6768], ["La", 0.2174, 0.9069, 0.0348], ["La", 0.6031, 0.4815, 0.8836], ["O", 0.2884, 0.0102, 0.4576], ["La", 0.4762, 0.9438, 0.4771], ["La", 0.7886, 0.5516, 0.6013], ["La", 0.5905, 0.3728, 0.3491], ["O", 0.5854, 0.1631, 0.4182], ["N", 0.401, 0.2567, 0.2253], ["La", 0.7986, 0.8716, 0.4892], ["O", 0.6637, 0.7195, 0.5263], ["La", 0.9094, 0.2496, 0.5009], ["La", 0.2646, 0.2805, 0.8541], ["O", 0.6812, 0.0299, 0.1532], ["Ta", 0.6151, 0.776, 0.6882], ["La", 0.3095, 0.2196, 0.4956], ["La", 0.116, 0.0716, 0.7025], ["La", 0.4583, 0.0167, 0.798], ["O", 0.4508, 0.4993, 0.2571], ["O", 0.0049, 0.6298, 0.6585], ["O", 0.4184, 0.4352, 0.7958], ["La", 0.535, 0.6781, 0.1751], ["O", 0.6279, 0.1303, 0.8133], ["O", 0.6127, 0.8668, 0.8264], ["Ta", 0.688, 0.0949, 0.3092], ["O", 0.8359, 0.085, 0.3713], ["N", 0.8931, 0.5178, 0.947], ["O", 0.8841, 0.6082, 0.4278], ["O", 0.7114, 0.5323, 0.2612], ["La", 0.0809, 0.5171, 0.3757], ["O", 0.724, 0.4088, 0.7359], ["O", 0.823, 0.1804, 0.6701], ["O", 0.9762, 0.4075, 0.6326], ["O", 0.9681, 0.2487, 0.0734], ["O", 0.2892, 0.4107, 0.0515], ["O", 0.8889, 0.8161, 0.3111], ["O", 0.4683, 0.3651, 0.5226], ["Ta", 0.8285, 0.6562, 0.2792], ["O", 0.2243, 0.5637, 0.2395], ["O", 0.9614, 0.3468, 0.3165], ["O", 0.2139, 0.2439, 0.6608], ["O", 0.6453, 0.9415, 0.3605], ["O", 0.5892, 0.6138, 0.7229]]}, "structure_after_r2scan": {"lattice_angstrom": [[11.472, -0.348, -0.502], [-0.348, 11.596, 0.035], [-0.502, 0.035, 11.45]], "sites_fractional": [["O", 0.7893, 0.763, 0.7077], ["O", 0.6483, 0.9335, 0.5994], ["O", 0.5046, 0.5957, 0.0086], ["La", 0.8405, 0.3963, 0.1476], ["O", 0.6912, 0.2449, 0.2175], ["La", 0.6192, 0.2434, 0.6282], ["La", 0.6422, 0.1631, 0.0101], ["La", 0.0648, 0.2016, 0.265], ["N", 0.1961, 0.1449, 0.065], ["O", 0.0548, 0.9687, 0.9105], ["O", 0.1113, 0.6881, 0.9551], ["N", 0.4346, 0.8022, 0.623], ["O", 0.166, 0.8731, 0.6287], ["La", 0.3031, 0.5959, 0.9383], ["La", 0.7787, 0.0047, 0.7698], ["O", 0.4424, 0.2217, 0.9993], ["O", 0.8883, 0.7706, 0.9746], ["O", 0.1425, 0.4441, 0.8351], ["N", 0.9525, 0.6005, 0.1927], ["La", 0.1146, 0.9158, 0.3936], ["La", 0.8442, 0.909, 0.1197], ["O", 0.7207, 0.3387, 0.9786], ["O", 0.8493, 0.0699, 0.9605], ["O", 0.7286, 0.7495, 0.1837], ["O", 0.0857, 0.1308, 0.463], ["O", 0.3238, 0.815, 0.847], ["O", 0.933, 0.9522, 0.6491], ["Ta", 0.2872, 0.7781, 0.6889], ["O", 0.7377, 0.3672, 0.4957], ["O", 0.173, 0.4578, 0.5559], ["La", 0.4012, 0.51, 0.6218], ["O", 0.0505, 0.1968, 0.8519], ["O", 0.1755, 0.8532, 0.2037], ["O", 0.1996, 0.3627, 0.324], ["O", 0.0084, 0.0335, 0.1552], ["La", 0.8875, 0.3347, 0.8424], ["Ta", 0.3576, 0.1624, 0.1227], ["O", 0.4435, 0.097, 0.5999], ["O", 0.3354, 0.7334, 0.1001], ["O", 0.4036, 0.0129, 0.1329], ["Ta", 0.315, 0.4173, 0.2196], ["Ta", 0.024, 0.1135, 0.996], ["N", 0.2492, 0.6205, 0.7123], ["O", 0.1826, 0.7214, 0.3969], ["Ta", 0.9706, 0.6419, 0.0251], ["La", 0.98, 0.7936, 0.7805], ["Ta", 0.2674, 0.7305, 0.2548], ["O", 0.4148, 0.7708, 0.3274], ["O", 0.284, 0.0541, 0.8415], ["Ta", 0.1022, 0.5079, 0.689], ["La", 0.2403, 0.9115, 0.0111], ["La", 0.6123, 0.4937, 0.8881], ["O", 0.2862, 0.0205, 0.3982], ["La", 0.4732, 0.9486, 0.45], ["La", 0.787, 0.5497, 0.6048], ["La", 0.5883, 0.3653, 0.344], ["O", 0.5909, 0.1533, 0.4092], ["N", 0.3893, 0.2697, 0.2533], ["La", 0.798, 0.8709, 0.4888], ["O", 0.6625, 0.7127, 0.5178], ["La", 0.9104, 0.257, 0.514], ["La", 0.273, 0.2807, 0.8654], ["O", 0.6925, 0.0256, 0.1487], ["Ta", 0.6094, 0.7712, 0.6715], ["La", 0.3035, 0.2083, 0.4882], ["La", 0.1169, 0.0669, 0.7031], ["La", 0.455, 0.9994, 0.7729], ["O", 0.4506, 0.5077, 0.2732], ["O", 0.9964, 0.6282, 0.6766], ["O", 0.4179, 0.4343, 0.8045], ["La", 0.5379, 0.6815, 0.185], ["O", 0.6183, 0.1237, 0.809], ["O", 0.6143, 0.8597, 0.8125], ["Ta", 0.6924, 0.0919, 0.3047], ["O", 0.8411, 0.0923, 0.3786], ["N", 0.8926, 0.5161, 0.9528], ["O", 0.8916, 0.6083, 0.4338], ["O", 0.7167, 0.5302, 0.2545], ["La", 0.0845, 0.524, 0.3743], ["O", 0.7136, 0.4086, 0.7382], ["O", 0.8167, 0.1841, 0.6748], ["O", 0.9582, 0.4058, 0.6561], ["O", 0.9692, 0.2558, 0.0685], ["O", 0.2875, 0.4138, 0.0578], ["O", 0.9085, 0.8217, 0.3221], ["O", 0.47, 0.3595, 0.5219], ["Ta", 0.8369, 0.6578, 0.2819], ["O", 0.2202, 0.5682, 0.2287], ["O", 0.9554, 0.3492, 0.3261], ["O", 0.2341, 0.2321, 0.6705], ["O", 0.6457, 0.9378, 0.3517], ["O", 0.579, 0.6103, 0.7124]]}, "run_times": ["r²SCAN and HSE06 on the channel's crystal in our DFT code (4 atoms): 11 s on 16 vCPUs (Intel Xeon).", "melt, quench and vibrations of the glass with PET-MAD, 6 runs (92 atoms): 1,870 to 2,048 s each on 4 vCPUs (AMD EPYC).", "r²SCAN relaxation of the glass in our DFT code, 6 runs (92 atoms): 279 to 1,117 s each on 16 vCPUs (AMD EPYC, Intel Xeon).", "levels of the glass in our DFT code, once with HSE06 and twice with dielectric-dependent PBE0, 6 runs (92 atoms): 365 to 892 s each on 16 vCPUs (Intel Xeon).", "melt and quench of the insulator on the channel with PET-MAD, 10 runs (277 atoms): 1,135 to 2,462 s each on 16 vCPUs (AMD EPYC).", "r²SCAN relaxation of the stack in our DFT code, 10 runs (367 atoms): 418 to 1,374 s each on 16 vCPUs (AMD EPYC, Intel Xeon)."]}